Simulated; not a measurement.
{"defect": "H in place of O", "place": "1.7 Å from the electrode's outer plane at interface 1", "stack": "monoclinic HfO₂(010) between Pt(111) electrodes", "series": ["H in place of O, in a stack of monoclinic HfO₂(010) between Pt(111) electrodes, by its depth", "Impurities in place of O at interface 1, in a stack of monoclinic HfO₂(010) between Pt(111) electrodes, by the element", "H in place of O at the interface, for monoclinic HfO₂ between electrodes, by the electrode"], "model": "The clean cell has 248 atoms and an area of 107 Å², with sides of 11.0 and 10.2 Å. It repeats the electrode and the oxide with no vacuum, so it's a shorted capacitor with two interfaces, whose outer planes of metal are 21.2 Å apart. The electrode is 5 atomic planes of fcc Pt(111). It's strained by +2.0% and −2.7% in the plane, to fit the oxide, which has r²SCAN's lattice. The oxide has its exact formula, with no further oxygen for the electrode. From interface 1 to 2, its planes of 8 cations have 8, 16, 16, 16, 16, 16, 16 and 8 O atoms before, between and after them. The learned potential PET-MAD annealed its faces from 2200 K, with springs that kept the electrode whole and the layers from mixing. r²SCAN took the lowest of 3 such stacks, tried 28 local disturbances on it (none of the last round lowered it by over 0.06 eV), and relaxed its atoms and period. It is one model, and a real interface has many structures.", "method": "Plane-wave PAW DFT, with waves that fade out about a cutoff of 510 eV and end at 561, a shifted 2×2×1 k-mesh and 0.2 eV of Gaussian smearing, extrapolated to none. The meta-GGA r²SCAN relaxed all the atoms. The screened hybrid HSE06, the meta-GGA LAK and the GGA PBEsol are single points on its structures. Each functional's last run had a search for lower electronic states, and a free spin unless a note says otherwise. A hybrid gives the oxide the widest gap of these, and is the least suited to the metal. The learned potential PET-MAD relaxed 13 starts at this site. r²SCAN relaxed 3 of the resulting forms. Before r²SCAN's lowest form was chosen, another learned potential relaxed 64 distortions of the best so far, and r²SCAN relaxed 3 of the new forms that it gave. The lattice is the clean stack's. Every formation energy includes r²SCAN's step to a 4×4×1 mesh, which is +0.02 eV. The oxide's band edges are its bulk's in the same functional, lined up by the potential at its inner atoms. The cell is neutral, so any charge on the defect comes from the electrodes, whose Fermi level sets it. Every value is for this cell's 9.4 × 10¹³ defects per cm², with no correction to a lone defect. Inside the oxide that density favours smaller charges, lowers a positive defect's levels and raises a negative one's. No value has vibrations or temperature.", "known_errors": "Against 10 measured barriers for electrons, in stacks with stoichiometric interfaces, HSE06 was 1.34 eV off on average (42% of their size), mostly too low. That failed our check, as it did no better between like cases than predicting no change. Against 8 measured barriers for electrons, in stacks with oxidised interfaces, HSE06 was 0.80 eV off on average (25% of their size), mostly too low. That failed our check, as it did no better between like cases than predicting no change. A defect's shift of the barrier had the measured sign in 9 of 9 cases in HSE06, as a median over sites, though 7 of those medians were under 0.1 eV. No formation energy or size of a shift was checked. Where this model's barriers differ from a real gate's, a defect inside the oxide can take another charge there, and its energy differs by about its charge times that. In r²SCAN, doubling the cell's area (at one k-point) lowered the formation energies of charged defects inside the oxide by 0.07 to 0.21 eV in HfO₂ (four cases, averaging 3.5% of their mean size) and by 0.4 to 0.5 eV in SiO₂ (three, 23%). It moved two in amorphous Al₂O₃ by −0.1 and +0.7 eV, the second of which had rebuilt the small cell's glass, and two at an interface by up to 0.06 eV. A harder search, from other random starts, agreed within 0.02 eV in 22 of 23 sampled cases, and lowered one O vacancy in a glass by 1.4 eV (23%). Both used only PET-MAD. Further starts from another learned potential lowered 5 of 50 cases by over 0.1 eV, by a median of 0.4 eV (19%) and up to 4.8, and the method says whether this case had those. No search annealed, so a lower form can still be missed, above all in a glass.", "notes": ["With a free spin HSE06 makes a false magnet of this electrode (0.34 μB on its average atom), so its values here have no spin.", "With a free spin LAK makes a false magnet of this electrode (0.29 μB on its average atom), so its values here have no spin."], "conventions": "A formation energy exchanges atoms with H₂ molecules and O₂ molecules. Edges and peaks count from the Fermi level, and the near atoms' places from the defect, with z rising through the oxide from interface 1 to 2. The barrier runs from the Fermi level to the oxide's conduction edge. The bands' shift fades towards a far electrode because the two are shorted. The barrier's shift follows that of the bands back to the nearer interface, and a positive one raises the electrode's effective work function. A peak is one in the density of Kohn–Sham states on the oxide's atoms near the defect, between −5 and +2.8 eV, and isn't a charge transition level. An orbital of both spins that lay wholly on those atoms would count as two states.", "the_site_in_the_clean_stack_in_r²SCAN": [{"atom": "O85", "bonds_angstrom": ["Hf 2.05", "Pt 2.14", "Hf 2.18"], "bader_charge": -1.18}], "formation_energy_eV": {"HSE06": 1.9, "LAK": 2.23, "r²SCAN": 2.28, "PBEsol": 2.17}, "electron_barrier_of_the_clean_interface_eV": {"HSE06": 2.74, "LAK": 2.38, "r²SCAN": 2.26, "PBEsol": 1.93}, "shift_of_that_barrier_eV": {"HSE06": -0.29, "LAK": -0.28, "r²SCAN": -0.27, "PBEsol": -0.25}, "agreement_of_the_functionals": {"formation_energy": "the same sign in all, with a spread of 0.38 eV, or 18% of its mean size", "shift_of_the_barrier": "the same sign in all, with a spread of 0.04 eV, or 15% of its mean size"}, "relaxed_structure": {"r²SCAN": {"bonds_angstrom": {"H249": {"Pt73": 1.58, "Hf93": 2.31}}, "new_bonds_between_host_atoms_angstrom": {"Pt67–Hf92": 3.29}, "largest_move_of_a_host_atom_angstrom": {"within 5 Å": 0.41, "beyond": 0.11}, "near_atoms_angstrom": {"H249": [0.0, 0.0, 0.0], "Pt73": [0.1, -0.32, -1.54], "Hf93": [0.18, -1.92, 1.27], "O109": [-0.07, -0.54, 2.68], "O81": [-1.47, -2.32, 0.12], "Pt74": [1.52, 2.01, -1.4], "Pt70": [-1.27, 2.0, -1.77], "O100": [-2.27, 0.65, 1.82], "Hf92": [-1.69, 2.35, 0.83], "Pt77": [2.78, -0.35, -1.63], "O103": [-0.07, 2.34, 2.32], "O97": [2.19, -1.67, 1.9], "Pt69": [-2.69, -0.32, -1.98], "Pt76": [1.23, -2.83, -1.38], "O107": [2.25, 1.29, 2.41], "Hf94": [1.75, 2.88, 1.18], "Pt72": [-1.44, -2.72, -1.85]}}}, "other_minima_without_the_electronic_search": {"r²SCAN": [{"eV_higher": 0.03, "bonded_to": "one Pt"}, {"eV_higher": 0.07, "bonded_to": "two Pt"}, {"eV_higher": 0.48, "bonded_to": "one O"}]}, "electrons": {"HSE06": {"oxide_edges_nearest_the_defect_in_the_clean_stack_eV": {"valence": -2.94, "conduction": 2.74}, "those_edges_as_the_layer_of_defects_shifts_them_eV": {"valence": -3.15, "conduction": 2.53}, "peaks_that_it_adds_in_that_gap": "none found", "bader_electrons_gained_by_the_electrode": 0.73, "bader_charges": {"H249": -0.18, "Pt73": -0.04, "Hf93": 2.63}, "their_changes_from_the_clean_stack": {"Pt73": -0.19, "Hf93": -0.06}, "shift_of_the_oxide's_bands_eV_by_distance_from_that_interface": {"5 Å": -0.22, "8 Å": -0.2, "11 Å": -0.16, "14 Å": -0.11, "17 Å": -0.06}}, "LAK": {"oxide_edges_nearest_the_defect_in_the_clean_stack_eV": {"valence": -2.42, "conduction": 2.38}, "those_edges_as_the_layer_of_defects_shifts_them_eV": {"valence": -2.62, "conduction": 2.19}, "peaks_that_it_adds_in_that_gap": "none found", "bader_electrons_gained_by_the_electrode": 0.72, "bader_charges": {"H249": -0.21, "Pt73": -0.01, "Hf93": 2.63}, "their_changes_from_the_clean_stack": {"Pt73": -0.16, "Hf93": -0.05}, "shift_of_the_oxide's_bands_eV_by_distance_from_that_interface": {"5 Å": -0.2, "8 Å": -0.19, "11 Å": -0.15, "14 Å": -0.1, "17 Å": -0.06}}, "r²SCAN": {"oxide_edges_nearest_the_defect_in_the_clean_stack_eV": {"valence": -2.32, "conduction": 2.26}, "those_edges_as_the_layer_of_defects_shifts_them_eV": {"valence": -2.52, "conduction": 2.06}, "peaks_that_it_adds_in_that_gap": "none found", "bader_electrons_gained_by_the_electrode": 0.7, "bader_charges": {"H249": -0.19, "Pt73": -0.03, "Hf93": 2.58}, "their_changes_from_the_clean_stack": {"Pt73": -0.17, "Hf93": -0.05}, "spin_on_the_near_atoms_muB": 0.0, "shift_of_the_oxide's_bands_eV_by_distance_from_that_interface": {"5 Å": -0.2, "8 Å": -0.18, "11 Å": -0.15, "14 Å": -0.1, "17 Å": -0.06}}, "PBEsol": {"oxide_edges_nearest_the_defect_in_the_clean_stack_eV": {"valence": -2.05, "conduction": 1.93}, "those_edges_as_the_layer_of_defects_shifts_them_eV": {"valence": -2.23, "conduction": 1.75}, "peaks_that_it_adds_in_that_gap": "none found", "bader_electrons_gained_by_the_electrode": 0.67, "bader_charges": {"H249": -0.14, "Pt73": -0.06, "Hf93": 2.45}, "their_changes_from_the_clean_stack": {"Pt73": -0.19, "Hf93": -0.06}, "spin_on_the_near_atoms_muB": 0.0, "shift_of_the_oxide's_bands_eV_by_distance_from_that_interface": {"5 Å": -0.18, "8 Å": -0.17, "11 Å": -0.13, "14 Å": -0.09, "17 Å": -0.05}}}, "run_times": ["search of the defect's forms with the learned potential PET-MAD (248 atoms): 180 s on 16 vCPUs (AMD EPYC).", "relaxation with r²SCAN, 7 runs (248 atoms): 144 to 2,766 s each on 16 vCPUs (AMD EPYC, Intel Xeon, Intel Xeon 6975P-C).", "single point with r²SCAN, 4 runs (248 atoms): 320 to 2,965 s each on 32 vCPUs (AMD EPYC, AMD EPYC 9755).", "relaxations with a learned potential, and not DFT (248 atoms): 12 s on one shared H100.", "single point with HSE06, 2 runs (248 atoms): 98 to 614 s each on one H200.", "single point with HSE06 (248 atoms): 2,927 s on 60 vCPUs (AMD EPYC).", "single point with LAK (248 atoms): 2,996 s on 32 vCPUs (AMD EPYC).", "single point with LAK, 2 runs (248 atoms): 590 to 1,154 s each on 16 vCPUs (AMD EPYC, Intel Xeon 6975P-C).", "single point with PBEsol, 2 runs (248 atoms): 451 to 1,375 s each on 32 vCPUs (AMD EPYC, AMD EPYC 9755)."]}